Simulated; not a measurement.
{"formula": "HgSiPH", "space_group": "P3m1", "property": "relaxed structure and formation energy", "method": {"name": "r²SCAN+rVV10", "program": "our DFT code", "known_error": "On layered crystals in our tests, it missed measured formation enthalpies by 0.08 eV per atom and volumes by 1.9% on average. Its competing phases and elements may have used any of our builds. Put on one zero, their energies agreed within 0.13 meV per atom in nine of ten, but about one magnetic run in fifty ended in another state."}, "notes": ["A learned potential took the relaxation's first steps, and DFT finished it. No distortion of lower symmetry was looked for, except any that an order of spins or orbitals brings, so the crystal may be unstable against one.", "The values with spin–orbit coupling rest on a further run, with no atom moved. All the others leave it out. In our tests on six compounds, our DFT code and VASP differed by 0.01 eV per atom on average in the coupling's effect on the formation energy.", "The hull is built from a list of measured and predicted phases of these elements, in the same method. Most of those were relaxed by a learned potential and then loosely by DFT, which in a few left the potential's cell as it was.", "The formation energy leaves out zero-point energy, which matters with so much hydrogen.", "Our list of phases has no other structure of this formula, so none was compared.", "The gap in r²SCAN+rVV10 is typically 20 to 30% too narrow, by our tests."], "caution": "Some of these results are doubtful; see the notes after them.", "values": {"formation_energy_eV_per_atom": -0.033, "energy_above_hull_meV_per_atom": 61, "cohesive_energy_eV_per_atom": 2.89, "band_gap_eV": 1.26, "gap_is_direct": false, "least_direct_gap_eV": 1.77, "density_g_per_cm3": 5.22, "volume_Å3_per_atom": 20.72, "magnetic_order": "none", "formation_energy_with_spin_orbit_eV_per_atom": -0.015, "band_gap_with_spin_orbit_eV": 1.19, "least_direct_gap_with_spin_orbit_eV": 1.73, "dimensions_of_bonding": 2, "is_polar": true, "nearest_neighbours_Å": {"Si–H": 1.49, "Si–P": 2.24, "Hg–H": 3.06}, "neighbours": {"Hg": "3 H at 3.06 Å and 6 Hg at 3.49 Å", "Si": "1 H at 1.49 Å and 3 P at 2.24 Å [SiHP₃ tetrahedron, angles 102 to 116°]", "P": "3 Si at 2.24 Å", "H": "1 Si at 1.49 Å and 3 Hg at 3.06 Å"}, "shortest_distances_of_other_pairs_Å": {"Si–Si": 3.49}, "lowest_mixture_of_other_formulas": [{"formula": "SiPH", "space_group": "Cmc2_1", "share_of_atoms": 0.75, "formation_energy_eV_per_atom": -0.126, "structure_is_from": "our own calculations"}, {"formula": "Hg", "share_of_atoms": 0.25}], "energy_above_that_mixture_meV_per_atom": 61}, "structure": {"cell": {"a": 3.49, "c": 7.856}, "sites": [["Hg", "1a", 0, 0, 0], ["Si", "1b", "1/3", "2/3", 0.4833], ["P", "1c", "2/3", "1/3", 0.609], ["H", "1b", "1/3", "2/3", 0.2934]], "relaxed_in": "r²SCAN+rVV10", "before_relaxation": {"source": "a calculated one from the Alexandria database", "space_group": "Cm", "cell": {"a": 6.092, "b": 3.517, "c": 8.842, "beta": 102.56}, "sites": [["Hg", "2a", 0, 0, 0], ["Si", "2a", 0.1756, 0, 0.503], ["P", "2a", 0.5453, 0, 0.6181], ["H", "2a", 0.1202, 0, 0.3286]]}}, "notes_on_the_results": {"notes": ["The crystal's relaxation moved far from the starting structure.", "The crystal's relaxation began in space group Cm with 4 atoms in the primitive cell, and ended within 0.03 Å of the higher symmetry of space group P3m1.", "Through its 3 H, Hg shares corners with 6 Hg (Hg–H–Hg 70°) and 3 Si. Through its 3 P and 1 H, Si shares corners with 3 Hg and 6 Si (Si–P–Si 102°).", "The strongest bonds, judged by their lengths, form layers, and the shortest contact between those is Hg–H at 3.06 Å. Between atoms other than H it is Hg–P at 3.67 Å.", "The formation energy is relative to solid Hg, diamond Si, black P (measured enthalpies usually start from red P or else from white P, which lies higher) and H₂ molecules.", "No moments survive from a start with parallel spins.", "The band gap is indirect, from K to M. The least direct gap lies at L."]}, "run_times": {"relaxation_and_ground_state": ["The learned potential PET-MAD, first guess at the structure, which DFT may not use (4 atoms): 14 s on 4 vCPUs (Intel Xeon).", "Our DFT code, r²SCAN+rVV10 single point, 2 runs (4 atoms): 5 s (72 k-points) and 8 s (96 k-points, spin-polarised) on 4 vCPUs (Intel Xeon).", "Our DFT code, r²SCAN+rVV10 relaxation, 2 runs (4 atoms): 11 s (120 k-points, 6 steps) and 15 s (96 k-points, 11 steps) on 4 vCPUs (Intel Xeon).", "Our DFT code, r²SCAN+rVV10 relaxation (4 atoms, 432 k-points, 8 steps): 13 s on 16 vCPUs (Intel Xeon).", "Our DFT code, r²SCAN+rVV10 single point with band energies, 2 runs (4 atoms, 120 k-points): 9 s (bands at 77 k-points) and 12 s (bands at 220 k-points) on 4 vCPUs (Intel Xeon).", "Our DFT code, r²SCAN+rVV10+SOC single point with band energies (4 atoms, 72 k-points, bands at 10 k-points): 9 s on 4 vCPUs (Intel Xeon).", "Together these used 9.0 vCPU-minutes."]}}